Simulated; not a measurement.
{"formula": "BaCd2", "space_group": "Imma", "property": "electric field gradients and quadrupole couplings", "method": {"name": "r²SCAN", "program": "dft", "known_error": "In our tests on 74 crystals, 83 quadrupole couplings of various elements lay typically 10% from the measured ones, and within 25% four times in five, though small ones can be far off."}, "notes": ["The gradients are for atoms at rest. Vzz is the tensor's principal value of largest size. A coupling is the size of eQVzz/h, for the isotope's tabulated quadrupole moment Q (Stone, IAEA, INDC(NDS)-0833, 2021)."], "caution": "Some of these results are doubtful; see the notes after them.", "values": {"sites": {"Ba": {"Vzz_1e21_V_per_m2": -2.83, "asymmetry": 0.35, "Vzz_axis": "along a", "isotope": "137Ba", "quadrupole_coupling_size_MHz": 16.1, "highest_NQR_line_MHz": 8.23}, "Cd": {"Vzz_1e21_V_per_m2": 4.36, "asymmetry": 0.35}}}, "structure": {"cell": {"a": 5.292, "b": 8.455, "c": 8.541}, "sites": [["Ba", "4e", 0, 0.25, 0.0522], ["Cd", "8h", 0, 0.0669, 0.663]], "relaxed_in": "r²SCAN", "starting_structure": "a calculated one from the Materials Project"}, "ground_state": {"method": "r²SCAN", "program": "dft", "energy_above_hull_meV_per_atom": 0, "magnetic_order": "none"}, "notes_on_the_results": {"notes": ["At Cd, a coarser mesh of k-points may change the gradient by up to a quarter, or by 0.04 × 10²¹ V/m² where it is small."]}, "run_times": {"this_property": ["r²SCAN single point with electric field gradients, 2 runs (6 atoms): 10 s (1,152 k-points) and 19 s (2,304 k-points) on 16 vCPUs (AMD EPYC)."]}}